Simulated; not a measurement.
{"formula": "Ni2GeSi", "space_group": "Pmn2_1", "property": "surface energy and work function", "of": {"face": "(0 0 1)", "terminations": ["Si, with Ni at 0.60 Å beneath it as cut", "Ge, with Ni at 0.61 Å beneath it as cut"]}, "method": {"name": "r²SCAN on a slab", "program": "dft", "known_error": "In our r²SCAN tests, work functions were 0.2 eV too low on average and up to 0.7 (37 faces of 16 crystals), and five elements' mean surface energies within 21% of measurement; compounds' are untested."}, "notes": ["The slab has no spin, so any moment that Ni would take up at the face is left out.", "The surface stress is rough: in our test on one face of a metal, it went from 0.8 to 1.9 N/m with the mesh and the thickness.", "The slab's two sides differ, so its energy and stress are their means, and any pair of numbers is in the order of the terminations.", "The slab is bare and stoichiometric. A learned potential (PET-OMat) chose its cut and starting positions, from which r²SCAN relaxed it, with its middle held. A reconstruction may have been missed, and no other thickness was tried."], "structure": {"cell": {"a": 3.365, "b": 5.26, "c": 5.691}, "sites": [["Ni", "2a", 0, 0.2319, 0], ["Ni", "2a", 0, 0.7556, 0.1206], ["Ge", "2a", 0, 0.5643, 0.7282], ["Si", "2a", 0, 0.0655, 0.3945]], "relaxed_in": "r²SCAN", "starting_structure": "a calculated one from the Open Quantum Materials Database", "slab": {"atoms": 48, "thickness_A": 17.1, "surface_cell": {"a": 5.26, "b": 6.73, "gamma": 90.0}}}, "values": {"mean_surface_energy_J_per_m2": 1.67, "work_function_eV": [4.52, 4.6], "mean_tensile_surface_stress_averaged_over_directions_N_per_m": 0.7, "outer_atoms_move_out_from_slab_middle_A": [{"Si": {"least": -0.39, "greatest": -0.07}}, {"Ge": 0.0}]}, "ground_state": {"method": "r²SCAN", "program": "dft", "energy_above_hull_meV_per_atom": 36, "magnetic_order": "none"}, "notes_on_the_results": {"notes": ["Relaxing doubles the face's cell.", "The cut breaks 11.3 Ge–Si (2.74 Å), 11.3 Ni–Ge (2.33 to 2.45 Å), 11.3 Ni–Ni (2.74 Å) and 11.3 Ni–Si (2.26 to 2.41 Å) bonds per nm², for the two new faces together."]}, "run_times": {"this_property": ["The learned potential PET-OMat, first guess at the structure, which DFT may not use (8 atoms): 16 s on 4 vCPUs (AMD EPYC).", "The learned potential PET-OMat, screening and relaxations of candidate slabs, 3 runs (at most 112 atoms): from 43 s (1 face) to 3.4 min (13 faces) on 16 vCPUs (AMD EPYC), summing to 5.1 min.", "r²SCAN relaxation in a fixed cell, 3 runs (cell with vacuum, 5 steps): from 49 s (24 atoms, 77 k-points) to 2.2 min (48 atoms, 42 k-points) on 16 vCPUs (AMD EPYC), summing to 4.5 min.", "r²SCAN single point, 6 runs: from 17 s (8 atoms, 2,210 k-points) to 3.6 min (48 atoms, 99 k-points, cell with vacuum) on 16 vCPUs (AMD EPYC), summing to 7.2 min.", "Together these used 4.5 vCPU-hours.", "These runs were for 3 cuts of its faces together."]}}